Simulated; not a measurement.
{"formula": "Ba7Zr(BO3)6", "space_group": "R-3", "property": "dielectric response", "method": {"name": "r²SCAN perturbation theory, at 0 K", "program": "dft", "known_error": "In our tests against measurements, in r²SCAN, electronic permittivities under 5, in transition metals' compounds, were typically 10% off (4 crystals), and static ones under 20 were 4% off (85, mostly measured at room temperature)."}, "notes": ["The indices and the reflectance, at normal incidence, hold well below the gap and above the vibrations, and the polarisability is by Clausius and Mossotti's relation. A single permittivity is a mean over directions, and the single index and the reflectance follow from the mean electronic permittivity. The principal indices are listed lowest first, and the birefringence is their spread.", "Tensors have x along a and y in the plane of a and b, and a Born tensor is that of the atom at its site's listed position, with a row for each direction of the field. An element's sites are numbered in the structure's order.", "The listed frequencies are harmonic, at Γ and transverse, with each degenerate set given once. Stability away from Γ wasn't calculated.", "The remaining notes are on the crystal's structure and ground state.", "The gap in r²SCAN is typically 20 to 30% too narrow, by our tests."], "values": {"static_permittivity": 12.4, "electronic_permittivity": 3.14, "ionic_permittivity": 9.22, "refractive_index": 1.77, "principal_refractive_indices": [1.766, 1.766, 1.783], "birefringence": 0.016, "reflectance_below_the_gap": 0.078, "electronic_polarisability_Å3_per_formula_unit": 48.1, "static_permittivity_tensor": [[12.5, 0, 0], [0, 12.5, 0], [0, 0, 12.1]], "electronic_permittivity_tensor": [[3.12, 0, 0], [0, 3.12, 0], [0, 0, 3.18]], "born_charges_e": [{"site": "Ba1", "mean": 2.75, "tensor": [[2.56, -0.07, 0], [0.07, 2.56, 0], [0, 0, 3.12]]}, {"site": "Ba2", "mean": 2.68, "tensor": [[2.75, 0.27, 0.21], [0.23, 2.74, 0.09], [0.25, -0.01, 2.55]]}, {"site": "Zr", "mean": 5.16, "tensor": [[5.2, 0.03, 0], [-0.03, 5.2, 0], [0, 0, 5.06]]}, {"site": "B", "mean": 2.1, "tensor": [[2.45, -0.8, -0.2], [-0.77, 1.23, -1.08], [-0.29, -0.8, 2.62]]}, {"site": "O1", "mean": -1.96, "tensor": [[-2.26, 0.43, -0.26], [0.53, -1.91, 0.38], [-0.29, 0.32, -1.71]]}, {"site": "O2", "mean": -2.15, "tensor": [[-1.63, 0.28, -0.2], [0.28, -2.14, 1.02], [-0.27, 1.13, -2.7]]}, {"site": "O3", "mean": -1.98, "tensor": [[-1.85, -0.12, 0.01], [-0.22, -1.97, -0.31], [-0.15, -0.28, -2.12]]}], "infrared_active_frequencies_cm-1": [62, 65, 76, 81, 112, 112, 128, 136, 157, 172, 180, 188, 216, 217, 235, 238, 273, 274, 305, 316, 558, 562, 602, 614, 744, 749, 906, 914, 1129, 1160, 1298, 1320], "permittivity_that_each_adds": [0.1, 0.44, 0.32, 0.38, 0.97, 0.16, 1.05, 1.3, 1.35, 0.11, 0.25, 0.03, 0.14, 0.1, 0.68, 0.19, 0.01, 0.05, 0.51, 0.51, 0.01, 0.03, 0.0, 0.01, 0.06, 0.0, 0.04, 0.01, 0.19, 0.06, 0.14, 0.0], "other_optical_frequencies_cm-1": [56, 76, 82, 98, 103, 125, 141, 147, 177, 182, 189, 207, 245, 245, 259, 297, 318, 344, 562, 563, 610, 620, 757, 763, 918, 944, 1132, 1237, 1305, 1310], "highest_polar_longitudinal_frequency_cm-1": 1350}, "structure": {"cell": {"a": 13.146, "c": 9.697}, "sites": [["Ba", "3a", 0, 0, 0], ["Ba", "18f", 0.0396, 0.4667, 0.309], ["Zr", "3b", 0, 0, 0.5], ["B", "18f", 0.0583, 0.1952, 0.248], ["O", "18f", -0.0032, 0.7459, 0.7961], ["O", "18f", 0.0382, 0.1495, 0.3839], ["O", "18f", 0.0443, 0.8656, 0.1677]], "relaxed_in": "r²SCAN", "starting_structure": "a guess, made by putting other elements into another crystal's structure, and relaxing or resizing it with learned potentials"}, "ground_state": {"method": "r²SCAN", "program": "dft", "energy_above_hull_meV_per_atom": 0, "magnetic_order": "none"}, "notes_on_the_results": {"notes": ["Of the 9.22 that the ions add to the mean permittivity, 1.35 comes from the vibration at 157 cm⁻¹ (kinetic energy 69% O and 18% Ba), 1.30 from that at 136 cm⁻¹ (52% O, 29% Ba and 15% Zr) and 1.05 from that at 128 cm⁻¹ (42% O, 33% Ba and 19% Zr). The lowest vibration that adds 0.1 or more is at 62 cm⁻¹ (87% Ba and 12% O), and adds 0.10. The polar vibrations' mean frequency, weighted by what each adds and taken over inverse squares, is 127 cm⁻¹.", "The lowest optical vibration's kinetic energy is 85% Ba and 13% O, and the highest one's 74% B and 26% O.", "The structure's symmetry forbids piezoelectricity."]}, "run_times": {"this_property": ["r²SCAN DFPT Γ-point phonons, permittivity and Born charges with their ground state (32 atoms, 3×3×3 k-mesh, further k-points of its own for the field's response): 58 s on 16 vCPUs (AMD EPYC)."]}}